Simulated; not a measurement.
{"formula": "Ca3IrN3", "space_group": "P6_3/m", "property": "Mössbauer parameters", "of": {"nucleus": "193Ir"}, "method": {"name": "r²SCAN", "program": "dft", "known_error": "These runs use's own PAW data, which differ from the ground state's."}, "notes": ["Spin–orbit coupling is left out, which can move the gradients at and beside Ir. In our tests it moved some heavy elements' by next to nothing, and Bi's in Bi₂Se₃ by over half."], "caution": "The crystal's structure or ground state is in some doubt; see the notes after the results.", "structure": {"cell": {"a": 7.312, "c": 4.932}, "sites": [["Ca", "6h", 0.362, 0.0991, 0.25], ["Ir", "2c", "1/3", "2/3", 0.25], ["N", "6h", 0.101, 0.7154, 0.25]], "relaxed_in": "r²SCAN", "starting_structure": "a guess, made by putting other elements into another crystal's structure, and relaxing or resizing it with learned potentials"}, "values": {"sites": {"Ir": {"isomer_shift_mm_per_s": 1.8, "quadrupole_splitting_mm_per_s": -1.18, "Vzz_1e21_V_per_m2": -7.67, "asymmetry": 0, "Vzz_axis": "along c"}}}, "ground_state": {"method": "r²SCAN", "program": "dft", "energy_above_hull_meV_per_atom": 48, "magnetic_order": "none"}, "notes_on_the_results": {"notes": ["The parameters are for atoms at rest. Velocities are for the γ ray of 73 keV. The splitting has the sign of eQVzz, for the ground level's tabulated quadrupole moment Q of +751 mb (Stone, IAEA, INDC(NDS)-0833, 2021).", "By Löwdin's projections in the DFT code, Ir's d orbitals hold 7.49 electrons, and dxy + dx²−y² − (dxz + dyz)/2 − dz² is −1.07, with z along the axis of Vzz. These counts move charge from anions to cations, so they compare only between sites with like neighbours, and to about 0.03 electron. A positive imbalance makes Vzz more positive, but uneven p orbitals, which aren't counted, often outweigh it.", "The isomer shift is against Ir metal, from the density at the nucleus by a straight line that is fitted to the measured shifts of 7 sites. So few sites make the known error itself unsure, and five of them are complex ions, which we calculated in salts of our own choice.", "The remaining notes are on the crystal's structure and ground state.", "The crystal lies 48 meV per atom above another structure of this formula, one from OQMD in space group Cmcm."]}, "run_times": {"this_property": ["r²SCAN single point with electric field gradients (14 atoms, 975 k-points): 77 s on 4 vCPUs (Intel Xeon).", "r²SCAN single point with electric field gradients on a coarser k-mesh as a check (14 atoms, 490 k-points): 25 s on 4 vCPUs (Intel Xeon).", "r²SCAN single point (14 atoms, 490 k-points): 8 s on 16 vCPUs (AMD EPYC).", "Together these used 8.9 vCPU-minutes."]}}